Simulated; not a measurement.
{"formula": "Rb2Cd3ScF12", "space_group": "R-3m", "property": "plasma frequency and Fermi velocity", "method": {"name": "r²SCAN", "program": "The DFT code and BoltzTraP2 26.3.1", "known_error": "In our tests on 28 metals, its plasma frequencies missed the measured ones by 13% in the median and were mostly too high, most of all in the magnets Fe and FeSn, at 1.7 and 2.6 times the measured."}, "notes": ["BoltzTraP2 interpolated the bands from 1313 irreducible k-points. The sums over the Fermi surface are at 300 K, without spin–orbit coupling. The plasma frequency is Drude's, unscreened. All electrons are taken to have one mean free path λ, which isn't calculated. Correlations that make electrons heavier are left out.", "These are the figures of the magnetic order that is given, and can change much with that order.", "The remaining notes are on the crystal's structure and ground state.", "r²SCAN can give a metal moments that are too large, or that the real one lacks, and can choose the wrong order."], "caution": "Some of these results are doubtful; see the notes after them.", "structure": {"cell": {"a": 7.73, "c": 19.563}, "sites": [["Rb", "6c", 0, 0, 0.3891], ["Cd", "9d", 0.5, 0, 0.5], ["Sc", "3a", 0, 0, 0], ["F", "18h", 0.1245, 0.8755, 0.9426], ["F", "18h", 0.1397, 0.8603, 0.1963]], "relaxed_in": "r²SCAN", "starting_structure": "a calculated one from the Alexandria database"}, "values": {"plasma_frequency_eV": 0.43, "rms_fermi_velocity_1e5_m_per_s": 1.17, "resistivity_times_mean_free_path_1e-16_ohm_m2": 327, "lowest_plasma_frequency_eV": 0.1, "highest_plasma_frequency_eV": 0.53, "resistivity_times_mean_free_path_along_best_axis_1e-16_ohm_m2": 222, "resistivity_times_mean_free_path_along_worst_axis_1e-16_ohm_m2": null, "spin_polarisation_of_current_percent": -45}, "ground_state": {"method": "r²SCAN", "program": "dft", "energy_above_hull_meV_per_atom": 78, "magnetic_order": "ferromagnetic", "kind_of_order_is_decided_in_this_method": false}, "notes_on_the_results": {"notes": ["The plasma frequency is 0.53 eV in the ab plane and 0.10 along c, with a root mean square of 0.43.", "The resistivity times λ is 222 × 10⁻¹⁶ Ω m² in the ab plane and 5300 along c, with a harmonic mean of 327. A product of over 999 isn't given as a value, since it is only rough, and the k-mesh's noise can make it far too low.", "The mean plasma frequency is 0.23 eV for the majority spin and 0.37 eV for the minority spin, which add in squares. In these sums the two spins have 0.04 and 0.06 states per eV and atom, with root-mean-square velocities of 0.98 and 1.27 × 10⁵ m/s. With one relaxation time, the current's spin polarisation is 45%, in favour of the minority spin.", "A plasma frequency under 0.2 eV may be mostly the k-mesh's noise.", "In this method it has few carriers, whose number rests on a slight overlap of the bands, so these figures are only rough.", "The remaining notes are on the crystal's structure and ground state.", "The magnetic order is undecided, since a rougher run with opposed spins, which are slight within the atomic spheres, ended near or below parallel spins and wasn't followed up.", "The crystal's carriers and moments are those of holes in its anions' p bands. A functional without exact exchange spreads such holes too far, and so can a hybrid on the same symmetric structure. A real crystal would probably trap them, on single anions or in bonds between two, and not be a magnetic metal."]}, "run_times": {"this_property": ["r²SCAN single point with band energies, 11 runs (18 atoms, 320 k-points, spin-polarised): from 31 s (bands at 438 k-points) to 2.5 min (bands at 489 k-points) on 16 vCPUs, summing to 13 min.", "BoltzTraP2, band interpolation and Boltzmann transport, 5 runs (18 atoms, 9 bands): from 3 s (32 irreducible k-points) to 10 s (1,313 irreducible k-points) on 4 vCPUs (AMD EPYC), summing to 23 s.", "Together these used 3.6 vCPU-hours."]}}